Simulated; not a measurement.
{"formula": "TaFeSi", "space_group": "Pnma", "property": "electric field gradients and quadrupole couplings", "method": {"name": "r²SCAN", "program": "dft", "known_error": "In our tests on 74 crystals, none a known magnet or with a U, 83 quadrupole couplings lay typically 10% from the measured ones, but small ones can be far off, and in four salts with nearly degenerate d orbitals Fe's Mössbauer splittings were mostly 1.6 to 3 times too large."}, "notes": ["The gradients are for atoms at rest. Vzz is the tensor's principal value of largest size. A coupling is the size of eQVzz/h, for the isotope's tabulated quadrupole moment Q (Stone, IAEA, INDC(NDS)-0833, 2021).", "Spin–orbit coupling is left out, which can move the gradients at and beside Ta. In our tests it moved some heavy elements' by next to nothing, and Bi's in Bi₂Se₃ by over half.", "The gradients are those of the magnetic state, whose order, uneven filling of the orbitals or slight distortion can give a site a gradient or an asymmetry that the structure's symmetry forbids. Where it makes a site's atoms differ, the largest is given. An NQR line leaves out the hyperfine field of that order, which would split it.", "The remaining notes are on the crystal's structure and ground state.", "r²SCAN can give a metal moments that are too large, or that the real one lacks, and can choose the wrong order."], "caution": "Some of these results are doubtful; see the notes after them.", "structure": {"cell": {"a": 6.292, "b": 3.513, "c": 7.401}, "sites": [["Ta", "4c", 0.0328, 0.25, 0.1681], ["Fe", "4c", 0.1374, 0.25, 0.564], ["Si", "4c", 0.2673, 0.25, 0.8698]], "relaxed_in": "r²SCAN", "starting_structure": "a calculated one from the Materials Project"}, "values": {"sites": {"Ta": {"Vzz_1e21_V_per_m2": -5.76, "asymmetry": 0.16, "Vzz_axis": "at 88° to its shortest bond (to Si)", "isotope": "181Ta", "quadrupole_coupling_size_MHz": 441, "highest_NQR_line_MHz": 94.3}, "Fe": {"Vzz_1e21_V_per_m2": -0.7, "asymmetry": 0.48}, "Si": {"Vzz_1e21_V_per_m2": 0.47, "asymmetry": 0.84}}}, "ground_state": {"method": "r²SCAN", "program": "dft", "energy_above_hull_meV_per_atom": 0, "magnetic_order": "antiferromagnetic"}, "notes_on_the_results": {"notes": ["By Löwdin's projections, Ta's d orbitals hold 4.27 electrons, and dxy + dx²−y² − (dxz + dyz)/2 − dz² is +0.01, with z along the axis of Vzz. These counts move charge from anions to cations, so they compare only between sites with like neighbours, and to about 0.03 electron. A positive imbalance makes Vzz more positive, but uneven p orbitals, which aren't counted, often outweigh it.", "At Fe and Si, a coarser mesh of k-points may change the gradient by up to a quarter, or by 0.04 × 10²¹ V/m² where it is small.", "Where the asymmetry is near 1, Vzz's sign and axis say little.", "The remaining notes are on the crystal's structure and ground state.", "Learned potentials relaxed some other structures of this formula and put them higher, and DFT didn't calculate them, so one may still be lower."]}, "run_times": {"this_property": ["r²SCAN single point with electric field gradients, 2 runs (12 atoms, spin-polarised): 22 s (540 k-points) and 76 s (1,092 k-points) on 16 vCPUs (AMD EPYC).", "r²SCAN single point (12 atoms, 540 k-points, spin-polarised): 33 s on 16 vCPUs (AMD EPYC).", "Together these used 35 vCPU-minutes."]}}